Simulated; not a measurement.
{"formula": "Ca5TeSe4", "space_group": "I4/m", "property": "lattice thermal conductivity", "of": {"temperature_K": 600}, "method": {"name": "the phonons' Boltzmann equation with three-phonon, four-phonon and isotope scattering, and wave-like tunnelling between branches, on forces from r²SCAN+rVV10", "program": "The DFT code, phono3py 4.13 and FourPhonon 1.3, with our own scripts for the force constants", "known_error": "In our test of r²SCAN near 300 K on 44 crystals that are bonded in three dimensions, it lay typically 13% above single crystals' measured values and 50% above polycrystals', and one in ten was off by a factor of 2."}, "notes": ["Te and Se are ordered here on sites with like surroundings, over which a real sample may mix them at random. The conductivity is the ordered model's. Scattering by disorder is left out, so the disordered alloy's may be several times lower, above all where it mixes unlike masses.", "The conductivity is a mean over directions, for the perfect lattice as it is at 0 K, whether or not that survives to this temperature.", "The force constants were fitted to the forces in 128 randomly displaced supercells, with Born charges found by perturbation theory with r²SCAN.", "The strongest bonds set the cubic forces' share, which says little of a loosely held atom.", "The carriers' medians are weighted by the heat that each mode carries, and that of the free path needn't be the product of the other two. These medians follow whichever modes still carry the heat, so more scattering can raise them.", "Branches are counted from the lowest at each wavevector.", "The phonons' mesh has 882 wavevectors, and a listed mode's share of the heat is that of all its equivalent wavevectors together. The modes nearest Γ also stand for the longer waves that the mesh misses, so their shares, and those of the lowest frequencies, depend on the mesh. The four-phonon rates are sampled at random, so the lifetime and share of a mode that is scattered mostly that way can be far off.", "Tunnelling between branches is in the conductivity, and is left out of the shares of the heat and of the medians.", "An element's sites are numbered in the order in which the structure lists them.", "Wavevectors q are in the reciprocal axes of the conventional cell.", "The values leave out spin–orbit coupling.", "The remaining notes are on the crystal's structure and ground state.", "The gap in r²SCAN+rVV10 is typically 20 to 30% too narrow, by our tests.", "With spin–orbit coupling a gap in r²SCAN+rVV10 is usually too narrow, so it needn't be nearer the real one than the gap without."], "values": {"conductivity_W_per_m_K": 3.9, "conductivity_by_axis_W_per_m_K": {"a": 3.8, "b": 3.8, "c": 4.3}, "isotopically_pure_conductivity_W_per_m_K": 4.0, "conductivity_in_100_nm_grains_W_per_m_K": 2.7, "conductivity_by_axis_within_one_100_nm_grain_W_per_m_K": {"a": 2.6, "b": 2.6, "c": 3.1}, "frequency_below_which_heat_is_carried_in_100_nm_grains_cm-1": {"50%": 76, "90%": 126}, "percent_of_heat_by_the_lowest_three_branches_in_100_nm_grains": 54, "lattice_thermal_diffusivity_mm2_per_s": 2.6, "isochoric_heat_capacity_MJ_per_m3_K": 1.51, "heat_carriers": {"median_free_path_nm": 17, "median_speed_km_per_s": 2.4, "median_lifetime_ps": 6.8, "percent_of_heat_capacity_that_carries_half_the_heat": 1.9}, "frequency_below_which_heat_is_carried_cm-1": {"50%": 56, "90%": 118}, "percent_of_heat_by_frequency_cm-1": {"0 to 20": 19, "20 to 40": 16, "40 to 60": 18, "60 to 80": 13, "80 to 100": 13, "100 to 120": 11, "120 to 140": 6, "over 140": 3}, "percent_of_heat_by_branch": {"1": 40, "2": 15, "3": 12, "4": 4, "5": 4, "6": 3, "7 to 30": 22}, "modes_that_carry_the_most_heat": [{"branch": 1, "at": "q = (1/7, 0, 0)", "equivalent_wavevectors": 4, "frequency_cm-1": 13, "speed_km_per_s": 2.6, "lifetime_ps": 370, "percent_of_heat": 7.7}, {"branch": 1, "at": "q = (1/7, 1/7, 0)", "equivalent_wavevectors": 4, "frequency_cm-1": 18, "speed_km_per_s": 2.5, "lifetime_ps": 220, "percent_of_heat": 4.0}, {"branch": 1, "at": "q = (0, 0, 1/9)", "equivalent_wavevectors": 2, "frequency_cm-1": 16, "speed_km_per_s": 2.5, "lifetime_ps": 260, "percent_of_heat": 3.4}, {"branch": 2, "at": "q = (0, 0, 1/9)", "equivalent_wavevectors": 2, "frequency_cm-1": 16, "speed_km_per_s": 2.5, "lifetime_ps": 260, "percent_of_heat": 3.4}, {"branch": 1, "at": "q = (2/7, 0, 0)", "equivalent_wavevectors": 4, "frequency_cm-1": 26, "speed_km_per_s": 2.4, "lifetime_ps": 120, "percent_of_heat": 1.7}, {"branch": 3, "at": "q = (1/7, 1/7, 1/9)", "equivalent_wavevectors": 8, "frequency_cm-1": 44, "speed_km_per_s": 4.6, "lifetime_ps": 13, "percent_of_heat": 1.4}, {"branch": 3, "at": "q = (1/7, 0, 1/9)", "equivalent_wavevectors": 8, "frequency_cm-1": 38, "speed_km_per_s": 4.7, "lifetime_ps": 10, "percent_of_heat": 1.4}, {"branch": 1, "at": "q = (1/7, 0, 1/9)", "equivalent_wavevectors": 8, "frequency_cm-1": 21, "speed_km_per_s": 2.8, "lifetime_ps": 27, "percent_of_heat": 1.4}], "heat_capacity_weighted_anharmonic_linewidth_percent_of_frequency": 2.8, "that_linewidth_without_four_phonon_scattering_percent": 1.4, "cubic_forces_at_classical_thermal_displacements_percent_of_harmonic": 26, "four_phonon_percent_of_heat_carrying_phonons_scattering": 15, "tunnelling_percent_of_conductivity": 7}, "structure": {"cell": {"a": 9.48, "c": 6.014}, "sites": [["Ca", "2a", 0, 0, 0], ["Ca", "8h", 0.1897, 0.3952, 0], ["Te", "2b", 0, 0, 0.5], ["Se", "8h", 0.1026, 0.6991, 0]], "relaxed_in": "r²SCAN+rVV10", "starting_structure": "a calculated one from the Alexandria database"}, "ground_state": {"method": "r²SCAN+rVV10", "program": "dft", "energy_above_hull_meV_per_atom": 20, "magnetic_order": "none"}, "notes_on_the_results": {"notes": ["The conductivity would be 23% higher without four-phonon scattering, and unchanged in the relaxation-time approximation.", "Our own correction for the longest sound waves, which phono3py's mesh samples poorly, gives 10% of the conductivity.", "The grains' walls are taken to scatter every phonon. The conductivity in grains includes 0.29 W/(m K) of tunnelling, which was calculated again with the walls' scattering added to the modes' widths. The values by axis within one grain include tunnelling.", "Tunnelling isn't calculated again for the mean values without four-phonon scattering and with one isotope of each element, but is held at 0.29 W/(m K).", "By the fitted force constants, the lowest optical mode at Γ is 79 cm⁻¹, moving the atoms mostly along c, with 60% of its kinetic energy on Te, 25% on Ca (14% on Ca1 and 11% on Ca2) and 15% on Se; and the lowest mode of the waves that double the cell, at q = (1/2, 1/2, 0), is 55 cm⁻¹, moving the atoms mostly along c, with 56% of its kinetic energy on Te, 23% on Ca (16% on Ca1) and 21% on Se. A mode can be low because its atoms are heavy, so these shares needn't show which atom is held most loosely.", "A separate calculation of its harmonic spectrum, by frozen waves, found no imaginary mode at its own wavevectors."]}, "run_times": {"this_property": ["Drawing of randomly displaced supercells: 1 s on 4 vCPUs (AMD EPYC).", "r²SCAN+rVV10 single point, 132 runs: from 9 s (30 atoms, 2×2×2 k-mesh) to 28 s (50 atoms, 9 k-points) on 16 vCPUs, summing to 34 min.", "r²SCAN DFPT permittivity and Born charges with their ground state (10 atoms, 48 k-points, further k-points of its own for the field's response): 19 s on 16 vCPUs (AMD EPYC).", "phono3py and FourPhonon, phonon Boltzmann transport with three-phonon scattering and randomly sampled four-phonon processes, after a fit of force constants to given forces (10 atoms, 882 three-phonon q-points): 3.7 min on 16 vCPUs (AMD EPYC).", "Together these used 10 vCPU-hours."]}}